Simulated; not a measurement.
{"step": "Mo(N(CH3)2)* + H* → Mo* + HN(CH3)2*", "face": "β-Mo₂N(001)", "about": "Part of a network of reactions for the thermal atomic layer deposition of Mo2N on itself. The slab was cut from the crystal at rev-vdW-DF2's lattice (a = 4.244, c = 7.987 Å), and is 10.3 Å thick, with its lowest 67% of atoms held and Mo and N outermost. In rev-vdW-DF2 it had the lowest surface energy of 12 endings with the film's own formula, of 8 low-index faces that aren't polar, each in its smallest cell. In rev-vdW-DF2's tests of this slab with Cl, CO and an adatom, a finer k-mesh than the energies' moved an energy of adsorption by up to 0.03 eV (1.3%), a wider cell (where the site was the same) by 0.01 eV (0.4%), and more held layers by 0.01 eV (0.6%), where the percentages are of those energies' mean size. In rev-vdW-DF2 3.5% of the bulk crystal's phonon modes are imaginary, down to 125i cm⁻¹, so it may distort, though this slab didn't. By that functional's static energies this ending would take up more N wherever the film is stable, so a lone fragment here binds to a face that would probably be partly covered. Vibrations are taken on a rigid slab, so by the reduced mass the stretch of a bond to one of its N, other than H's, can be a quarter or more too low. The film is taken to be this form of the crystal, though it may grow in another, or be amorphous.", "method": "Plane-wave PAW DFT in our DFT code. rev-vdW-DF2 made the structures and vibrations, from starts that learned potentials proposed, and r²SCAN+rVV10, optB88-vdW and RPBE are single points on those structures. optB88-vdW is close kin to rev-vdW-DF2, so their agreement shows little, and RPBE has no dispersion, so it binds large fragments too weakly. A star marks what is adsorbed. Each fragment is alone in its cell on a clean face, where a film that grows is crowded and rough. Energies are electronic, with no zero-point energy unless they say so. The slab is Mo72N36, with its lowest 72 atoms held, in a cell of 1.08 nm² by 27.5 Å, with a dipole correction. Its k-mesh is 2×2 shifted for structures and 3×3 shifted for energies, which are extrapolated from a Gaussian smearing of 0.2 eV. Each energy had a search for lower electronic states. rev-vdW-DF2's also tested for a magnet, and the other methods have spin only where it found one. Wavenumbers are with the slab held still, so by the reduced mass the stretch of a bond to one of its atoms is too low, by up to about half where that atom is much the lighter. Reactants and products are each at their lowest found, and apart, from runs that aren't among those timed here. Atoms count as bonded within 1.22 times the sum of their covalent radii plus 0.1 Å, and hollows of different stacking aren't told apart.", "search": "The learned potential PET-MAD began 36 scans and 80 guesses with the bonds half made, and refined the lowest. Another learned potential climbed from 32 copies of the lowest tops. DFT tried 2 of the lowest paths, and a lower one may exist. Moves between sites and conformers are taken to be faster than the step. One calculator jumped between all these structures, which is the likely cause of any warning on its trajectory's energy.", "known_errors": ["Against 15 barriers of small molecules on Ru, Rh, Ir and NiAl, derived from measurements (three are those of functionals that match molecular beams, one of them RPBE), the mean absolute error was 0.41 eV (46% of the mean size) in rev-vdW-DF2, 0.50 (55%) in r²SCAN+rVV10, 0.35 (39%) in optB88-vdW and 0.16 (18%) in RPBE. On average rev-vdW-DF2 put the 7 from the gas 0.56 eV (77%) too low, the 5 splittings on the surface 0.29 eV (31%) too low and the 3 recombinations 0.28 eV (22%) too high. In rev-vdW-DF2, 29 differences between them of over 0.2 eV (0.87 on average) were 58% off, and 86% had the right sign. So rev-vdW-DF2 missed our pass mark (0.2 eV and 25%, with differences under 50% off and 85% right in sign). RPBE met it. Trends between faces are barely tested. No measured case had a halogen, a precursor or a large ligand, or was on Mo or a silicide.", "In all 26 whole reactions that were checked against tabulated enthalpies (of metal halides, carbonyls and RuO₄), all four methods put the way from the gaseous precursor to the film too far uphill, by a mean 1.6 to 1.9 eV a molecule (47% to 57% of the mean size). Their spread doesn't show this error, and how it's shared among the steps is unknown.", "A random 162 steps were searched again on PET-MAD alone, about three times as hard and from another seed. In rev-vdW-DF2 its top was over 0.1 eV lower (about 14% of a typical barrier) in 24, and that much higher in 11. Only 10 of the lower ones were converged saddles that lead to the products, and those were at most 0.5 eV lower.", "As a test of the program alone, VASP made r²SCAN+rVV10 single points on the same structures for 1099 steps of smaller fragments without spin. Its barriers differed from our DFT code's by a mean 0.004 eV (0.6% of their mean size), and by at most 0.03."], "outcome": "The top is a saddle that was converged on DFT's forces, with a negative curvature along its mode. DFT relaxations from its two sides gave the structures before and after it. Those could stop at 0.05 eV/Å, so either may be a shelf and no true minimum. It's the highest point of a path of several stages, not all of which DFT followed.", "top_above_the_reactants_eV": {"rev-vdW-DF2": 1.29, "r²SCAN+rVV10": 1.34, "optB88-vdW": 1.28, "RPBE": 1.07, "range": "0.27 eV, 22% of their mean size (0.06 eV without RPBE)"}, "reaction_energy_eV": {"rev-vdW-DF2": 0.6, "r²SCAN+rVV10": 0.71, "optB88-vdW": 0.56, "RPBE": 0.46, "range": "0.25 eV, 43% of their mean size (0.15 eV without RPBE)", "signs": "agree"}, "rates": {"about": "By transition-state theory, at kT/h over the highest in free energy of the top and the two sides, with no tunnelling, diffusion or count of equivalent paths. Where two fragments meet, a constant is per site, and is to be multiplied by both coverages. The adsorbate's atoms vibrate harmonically on a rigid slab, with imaginary modes and those under 50 cm⁻¹ raised to that, which understates the entropy of what is loosely bound.", "°C": [200, 300, 400], "forward": {"rev-vdW-DF2_zero_point_change_to_the_top_eV": 0.16, "rev-vdW-DF2_prefactor_over_the_top_at_300_°C_per_s": "1.1e+14", "log10_rate_constant_per_s": {"rev-vdW-DF2": [-1.5, 1.3, 3.2], "r²SCAN+rVV10": [-2.0, 0.8, 2.8], "optB88-vdW": [-1.3, 1.4, 3.3], "RPBE": [0.9, 3.2, 4.8], "range": [2.9, 2.4, 2.0], "range_without_RPBE": [0.7, 0.6, 0.5]}}, "backward": {"rev-vdW-DF2_zero_point_change_to_the_top_eV": -0.05, "rev-vdW-DF2_prefactor_over_the_top_at_300_°C_per_s": "1.6e+13", "log10_rate_constant_per_s": {"rev-vdW-DF2": [6.3, 7.6, 8.5], "r²SCAN+rVV10": [7.0, 8.1, 8.9], "optB88-vdW": [6.1, 7.3, 8.3], "RPBE": [7.3, 8.4, 9.1], "range": [1.2, 1.1, 0.8], "range_without_RPBE": [0.9, 0.8, 0.6]}}}, "in_rev-vdW-DF2": {"apart": {"Mo(N(CH3)2)*": "Mo to 4 Mo; N to 1 Mo", "H*": "H to 4 Mo", "Mo*": "Mo to 5 Mo", "HN(CH3)2*": "N to 1 Mo"}, "along_the_path": {"before": {"eV_against_the_top_on_the_structures_mesh": -0.82, "parting_Mo1–N6_Å": 2.24, "forming_N6–H11_Å": 1.03, "bonded": "Mo to 5 Mo"}, "top": {"eV_against_the_top_on_the_structures_mesh": 0.0, "parting_Mo1–N6_Å": 2.62, "forming_N6–H11_Å": 1.04, "bonded": "Mo to 5 Mo"}, "after": {"eV_against_the_top_on_the_structures_mesh": -0.25, "parting_Mo1–N6_Å": 3.27, "forming_N6–H11_Å": 1.03, "bonded": "Mo to 5 Mo; N to 1 Mo"}}, "at_the_top": {"bonds_to_the_slab_Å": {"Mo1–Mo(s)": [2.5, 2.54, 2.55, 2.62, 3.33]}, "own_bonds_Å": {"Mo1–N6": 2.62, "C2–N6": 1.47, "N6–C7": 1.47}, "bader_charge_e": 0.05, "bader_charges_e": {"Mo1": 0.07, "C2": 0.3, "N6": -1.03, "C7": 0.3}, "work_function_eV": {"clean": 4.15, "with_it": 3.24}, "d_band_centre_of_the_bonded_atoms_when_clean_eV": -0.33, "largest_move_of_a_slab_atom_Å": 0.12, "wavenumbers_cm-1": "146i 56 63 67 92 107 144 166 176 211 263 398 848 961 995 1046 1108 1165 1216 1376 1393 1408 1413 1431 1442 1450 2891 2898 2941 2956 3017 3021 3076", "structure_Å": "Mo1 0.00 0.00 1.24; C2 -0.73 -2.51 3.20; H3 -0.27 -3.27 2.55; H4 0.08 -1.88 3.62; H5 -1.25 -3.00 4.04; N6 -1.65 -1.68 2.41; C7 -2.39 -0.70 3.22; H8 -1.69 0.06 3.63; H9 -2.90 -1.18 4.08; H10 -3.12 -0.18 2.59; H11 -2.34 -2.30 1.95; Mo(s) 0.01 -0.02 -2.09; Mo(s) -1.51 -1.53 -0.24; Mo(s) 1.49 1.43 -0.23; Mo(s) -1.43 1.44 -0.22; Mo(s) 1.46 -1.50 -0.23"}}, "run_times": ["a search for a fragment's poses with the learned potential PET-MAD (118 atoms): 909 s on 16 vCPUs (Intel Xeon).", "a search for a step's saddles with the learned potential PET-MAD (119 atoms): 3,715 s on 16 vCPUs (Intel Xeon).", "rev-vdW-DF2 search for a saddle and its ends in our DFT code, with the learned potential PET-MAD choosing the steps (119 atoms): 10,041 s on 16 vCPUs (Intel Xeon).", "rev-vdW-DF2 relaxation of a slab in our DFT code (108 atoms): 56 s on 16 vCPUs (AMD EPYC).", "rev-vdW-DF2 single point on a slab in our DFT code, with a search for lower electronic states, 3 runs (108 to 119 atoms): 31 to 1,487 s each on 16 vCPUs (AMD EPYC, Intel Xeon).", "r²SCAN+rVV10 single point on a slab in our DFT code, with a search for lower electronic states, 2 runs (108 to 119 atoms): 227 to 693 s each on 16 vCPUs (AMD EPYC, Intel Xeon).", "optB88-vdW single point on a slab in our DFT code, with a search for lower electronic states, 2 runs (108 to 119 atoms): 95 to 130 s each on 16 vCPUs (AMD EPYC, Intel Xeon).", "RPBE single point on a slab in our DFT code, with a search for lower electronic states, 2 runs (108 to 119 atoms): 78 to 122 s each on 16 vCPUs (AMD EPYC, Intel Xeon).", "searches for saddles and their ends with a learned potential, and not DFT (119 atoms): 17 s on one shared H100.", "rev-vdW-DF2 force constants of an adsorbate by finite differences in our DFT code, 2 runs (119 atoms): 927 to 1,218 s each on 16 vCPUs (AMD EPYC, Intel Xeon)."]}